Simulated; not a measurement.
{"formula": "Mg2C", "space_group": "Fm-3m", "property": "point defect", "of": {"defect": "Li on Mg's site"}, "method": {"name": "r²SCAN supercell at one k-point, searched from several starting structures in PBEsol, corrected for its size, and set against HSE06's band edges", "program": "VASP 6.6.1, with our DFT code for the band edges and the permittivity, and pydefect 0.10.1 for the correction", "known_error": "Twenty-four acceptors' levels were 0.26 eV from measured ones on average, and mostly too deep; formation energies were 0.5 eV off for Schottky and Frenkel pairs, nearly all in halides, and a like calculation of neutral oxygen vacancies was 0.8 eV off."}, "notes": ["Charges from +1 to −1 were calculated, in a supercell of 60 atoms whose images lie 10.1 Å apart. There, at one mean-value k-point, away from Γ, VASP relaxed eight defect structures with PBEsol, and then, with r²SCAN, the best at each charge that the defect held. A relaxation stops, often at its first step in the second functional, once it is predicted to gain under 4 meV more in the first or 8 meV in the second, and that gain is counted. One that runs out of steps may have up to 50 meV left. The size correction (after Kumagai and Oba) uses a static permittivity of 15.1.", "Aligned by the mean electrostatic potential, HSE06's valence-band top lies 0.40 eV below r²SCAN's, and its conduction-band bottom 0.11 eV below r²SCAN's, whose gap is 1.11 eV with the supercell's settings. Unless it is said below, a deep level stays put while those edges move, so its depth changes by that edge's shift.", "Only the nearest neighbours are listed, so longer bonds may be left out.", "The remaining notes are on the crystal's structure and ground state.", "The gap in r²SCAN is typically 20 to 30% too narrow, by our tests."], "caution": "Some of these results are doubtful; see the notes after them.", "structure": {"cell": {"a": 5.422}, "sites": [["Mg", "8c", 0.25, 0.25, 0.25], ["C", "4a", 0, 0, 0]], "relaxed_in": "r²SCAN", "starting_structure": "a calculated one from the Materials Cloud three-dimensional crystals database, as copied in the data set Massive Atomic Diversity"}, "values": {"host_band_gap_eV": 1.4, "stable_charges": [0, -1], "transition_levels": [{"charges": "0/-1", "above_valence_band_eV": 0.09, "below_conduction_band_eV": 1.31, "kind": "shallow acceptor"}], "formation_energy_with_fermi_level_at_valence_band_top_eV": {"0": 1.26, "-1": 1.35}, "formation_energy_with_fermi_level_in_mid_gap_eV": 0.66, "growth_for_these_energies": {"favours_the_defect": "most", "chemical_potentials_from_elements_at_0_K_eV": {"Li": -0.23, "Mg": 0.0}, "in_equilibrium_with": ["the phases into which the crystal would decompose, in its place", "elemental C", "elemental Mg", "solid LiC₁₂ from the Materials Project"]}}, "ground_state": {"method": "r²SCAN", "program": "our DFT code", "energy_above_hull_meV_per_atom": 161, "magnetic_order": "none"}, "notes_on_the_results": {"notes": ["The level (0/−1) is shallow: no deeper state of its hole was found by a search that began in PBEsol, and a hydrogen-like model with a calculated band mass of 1.5 free-electron masses binds it by roughly 0.091 eV.", "At a charge of −1, it has 4 C at 2.41 Å and 6 Mg at 2.56 to 2.61 Å, where Mg had 4 C at 2.35 Å and 6 Mg at 2.71 Å.", "These energies put the crystal 161 meV per atom above its competing phases of other formulas, so it is taken as level with them, which narrows the chemical potentials' range or fixes them.", "With the Fermi level less than 0.04 eV below the conduction-band bottom its energy is below zero, so it would form until it had pushed the Fermi level back. No growth is in equilibrium with so unstable a crystal. Its own atoms' chemical potentials are on average 0.16 eV higher than those that are used, and one element's may be many times that, which would shift the formation energies, but not the levels."]}, "run_times": {"this_property": ["Our DFT code, r²SCAN single point (3 atoms, 6×6×6 k-mesh): 4 s on 4 vCPUs (AMD EPYC).", "Our DFT code, HSE06 single point with band energies, 2 runs (3 atoms, 7×7×7 k-mesh): 7 s (bands at 1 k-point) and 10 s (bands at 3 k-points) on 16 vCPUs (AMD EPYC).", "Our DFT code, r²SCAN single point with band energies (3 atoms, 432 k-points, bands at 4 k-points): 4 s on 4 vCPUs (AMD EPYC).", "Our DFT code, r²SCAN DFPT Γ-point phonons, permittivity and Born charges with their ground state (3 atoms, 7×7×7 k-mesh, further k-points of its own for the field's response): 9 s on 4 vCPUs (AMD EPYC).", "pydefect, finite-size charge corrections, 7 runs: 2 s each on 4 vCPUs (Intel Xeon), summing to 14 s.", "Its runs, timed or not, include those on the perfect crystal, and any on an element, but not those behind its hull of competing phases."]}}